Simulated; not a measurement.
{"material": "amorphous Cu₅₆B₂₂P₂₂", "nominal_atomic_percent": {"B": 22.0, "Cu": 56.0, "P": 22.0}, "how_its_cells_were_made": "The learned potential PET-MAD-S 1.6 cooled 6 melts of about 100 atoms (starting temperature 1900 to 2200 K) at 53 to 61 K/ps, with its pressure corrected to DFT's, to 45% of their starting temperature, and then to 300 K in a few ps. VASP, in r²SCAN at one k-point, without spin, then relaxed each glass's atoms and volume at 0 K. So fast a quench leaves more disorder than a real glass has, and the composition may really crystallise or unmix.", "cell": "Number 3 of 5. One cell's values scatter about the glass's.", "atoms_in_the_cell": {"B": 22, "Cu": 56, "P": 22}, "structure": {"method": "A learned potential's quench, relaxed in r²SCAN by VASP.", "cubic_cell_side_angstrom": 10.748, "positions_angstrom": {"B": [[1.9, 1.08, 7.24], [4.87, 4.81, 3.06], [3.39, 3.81, 5.39], [4.37, 3.4, 4.03], [0.41, 8.73, 1.93], [3.18, 8.28, 5.31], [3.33, 4.79, 3.96], [3.02, 7.35, 2.31], [4.72, 9.03, 5.43], [3.76, 10.07, 9.32], [3.57, 5.84, 2.59], [5.98, 8.71, 6.48], [3.02, 0.29, 8.19], [9.91, 9.52, 1.18], [4.02, 8.39, 9.52], [0.35, 1.66, 7.22], [10.33, 9.4, 10.32], [4.92, 2.93, 5.58], [2.55, 6.87, 6.14], [5.87, 2.13, 6.78], [2.41, 5.23, 5.44], [1.93, 8.33, 1.54]], "Cu": [[8.87, 6.99, 5.81], [1.01, 1.29, 5.21], [5.63, 3.12, 10.26], [8.18, 6.75, 3.26], [9.38, 0.5, 10.61], [6.88, 4.24, 1.45], [6.14, 10.12, 4.07], [4.37, 1.22, 4.19], [9.76, 7.39, 1.06], [5.05, 0.92, 8.7], [9.26, 1.85, 8.37], [5.16, 2.56, 2.2], [10.34, 4.87, 0.36], [0.16, 3.65, 2.53], [1.81, 8.51, 3.59], [6.77, 1.74, 4.9], [2.92, 7.13, 0.17], [8.13, 10.52, 5.77], [0.77, 10.13, 7.31], [3.56, 5.14, 7.22], [6.97, 0.69, 1.13], [5.55, 0.1, 6.32], [0.57, 6.32, 5.79], [7.96, 6.22, 7.98], [9.3, 0.71, 2.49], [7.27, 7.74, 0.63], [1.84, 3.27, 6.75], [3.53, 9.56, 0.83], [2.92, 0.91, 2.23], [6.69, 4.09, 5.88], [2.28, 2.86, 3.72], [2.13, 4.82, 1.26], [4.16, 8.89, 3.36], [1.84, 9.3, 9.75], [5.85, 7.6, 8.4], [0.34, 4.05, 4.96], [4.06, 9.15, 7.51], [3.75, 1.73, 6.72], [3.0, 0.95, 10.31], [4.66, 7.02, 6.24], [8.53, 4.26, 3.36], [2.82, 10.36, 5.7], [2.57, 7.18, 8.39], [8.19, 3.85, 9.85], [8.92, 2.8, 1.25], [8.87, 9.97, 8.44], [0.12, 3.8, 8.44], [10.32, 7.84, 3.89], [1.55, 5.75, 3.49], [6.36, 5.48, 9.82], [1.45, 2.38, 0.83], [10.36, 6.35, 8.79], [6.38, 7.7, 4.57], [1.03, 10.61, 1.07], [4.61, 4.99, 0.92], [5.67, 9.66, 10.25]], "P": [[8.53, 6.14, 10.26], [6.44, 5.51, 3.97], [9.78, 5.05, 6.83], [5.21, 7.29, 10.64], [3.38, 3.19, 10.61], [6.89, 2.34, 8.51], [7.26, 0.36, 9.56], [2.48, 4.14, 8.87], [1.22, 8.47, 5.73], [8.87, 3.5, 5.55], [7.72, 8.51, 7.1], [5.78, 5.38, 7.54], [4.98, 0.01, 2.12], [8.29, 9.03, 3.97], [0.71, 1.44, 2.92], [7.45, 2.27, 2.81], [8.12, 9.49, 1.83], [9.52, 1.5, 6.15], [10.31, 2.57, 10.29], [1.47, 5.73, 9.9], [10.68, 8.6, 8.72], [10.18, 5.79, 2.64]]}}, "density": {"method": "The volume that VASP's r²SCAN gave after the learned potential's quench.", "known_error": "Against 31 measured amorphous metals it was 3% high on average, and its root-mean-square error in a change was 9%.", "g_per_cm3": 5.99}, "resistivity": {"method": "Calculated by the Kubo–Greenwood formula, in r²SCAN without spin, by our plane-wave PAW DFT code, at 500 eV on a shifted 3×3×3 mesh. The formula's delta function is broadened to a half-width of 0.1 eV at 1/e of its height. The conductivity is averaged over the axes. The structure is VASP's relaxed one, with no thermal motion, so the temperature enters only by the Fermi function. Spin–orbit coupling, localisation beyond the cell, and a real sample's impurities, voids and surfaces are left out.", "known_error": "It narrowly missed our bar on 93 measured amorphous metals with under 40% of Mn, Fe and Co. It was about 10% low on average, and the root-mean-square error of the logarithm was 26% (32% among films), against 53% for one constant. By a split made afterwards, the 71 that are based on transition metals give 21% against 28%, with 83% of clearly different pairs in the right order, where our bar is 85%. All ten that measure over 300 µΩ cm came out at 0.4 to 0.7 of that. Only one of the 93 held nitrogen, and none was a boride or phosphide of an early transition metal.", "cautions": ["Some of these results are doubtful; see the notes after them."], "at_300_k_microohm_cm": 303.0, "at_other_broadenings_microohm_cm": {"0.05 eV": 333.0, "0.2 eV": 262.0, "0.4 eV": 251.0}, "notes_on_the_results": {"cautions": ["In this cell, the program found no broadening at which the conductivity is level at 300 K.", "The ten checked alloys that were calculated at over 200 µΩ cm came out at 0.5 to 1.4 of their measured values, and mostly too low."]}}, "density_of_states": {"method": "Our sums over the same levels, in r²SCAN without spin, by our plane-wave PAW DFT code, each broadened by exp(−x²/s²) with s = 0.15 eV, and counting both spins.", "known_error": "It wasn't checked against measurements. A measured Sommerfeld coefficient is larger than the bare one, by the electrons' coupling to vibrations and spins.", "at_the_fermi_level_per_ev_and_atom": 0.25}, "run_times": ["r²SCAN ground state and Kubo–Greenwood sums in our DFT code (100 atoms): 155 s on 16 vCPUs (AMD EPYC)."]}